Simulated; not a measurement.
{"title": "Electromigration: the electrons' wind on Cu as it jumps into a vacancy of Cu3Al", "method": "Plane-wave PAW DFT, at 570 eV with a Fermi–Dirac smearing of 0.1 eV and no spin–orbit coupling, in a cell of 128 sites at the cold lattice. r²SCAN relaxed this named jump's ends, from shaken starts, and its path, by a nudged elastic band of five images that also tried three routes to the side, and searched its start and top for lower electronic states. Other routes through the crystal weren't searched here. On a spline through that band, and with no further relaxation, 9 images gave self-consistent Hamiltonians on 4×4×4 k-points, which the program projected on s, p and d orbitals on 2×2×2. The highest energy is that of a parabola through the top three. The wind is from our own script, and not from that program. It sets each Hamiltonian into the infinite crystal, solves for the scattered waves at the Fermi level (broadened by 0.06 eV) to all orders, fills them as a current would with one relaxation time for all, and sums their work on the atom and its yielding neighbours. Between images it interpolates the Hamiltonians by a cubic, and takes more points of that wherever the force peaks. PBEsol, RPBE and LAK take the same path, scaled to each one's own volume of the crystal, and start from the same spin state. This is a jump in the bulk, whereas atoms in a thin line mostly move along its boundaries and faces. LAK's energies aren't given.", "our tests": "From cells of 64 sites to ones of 108 or 125, r²SCAN's K changed by 1 to 11% for the own atoms of Al, Cu and Mo, by 9 µΩ·cm (over half of a value near zero) for Rh's, and by 40% for Ni in NiAl. From about 100 sites to twice as many, it changed by 7% for that jump and by 4% for one of Al in CuAl2. Twice as many images changed it by 2% or less for Mn in Cu and Nb in Al3Nb, by 3 and 12 µΩ·cm (17% and nearly all, of values near zero) for Ir in IrAl and Rh in RhSi, and by 6 to 48% for Co in Cu, Rh, Ir, W and Co2Si, whose electronic state seems to switch on the way. A band of 11 images changed it by at most 5% in five crooked jumps, and twice the broadening raised Mo's by 11%. On unrelaxed jumps in PBEsol, a rough second route through the program's own linear response gave the force at the top within about 15% in Cu and Al and 35% in Mo. The single relaxation time is untested, and matters most where electrons and holes nearly cancel.", "lab check": "This method missed its lab check. Against 14 firmly measured effective charges times resistivities, nearly all in noble or simple metals, the main method had the wrong sign in 1 (sodium, whose cold cell distorted), and erred by a factor of 1.7 on average, with a wrong sign counted as tenfold. Against 14 less certain ones it had the wrong sign in 4, and the factor was 3.3. In transition metals its sign was wrong in 3 of 4. Most measurements include the direct force, and laboratories differ severalfold. We found none for Ru, Mo, Rh, Ir, W or a compound.", "host": {"formula": "Cu3Al", "structure": "space group Pmmn", "space group": "Pmmn (59)", "a, b and c in r²SCAN, Å": [4.187, 5.14, 4.477]}, "jump": {"sites": "from the Cu site 2b to the Cu site 4e", "length, Å": 2.57, "in units of a, b and c": [0.0, -0.25, 0.5], "its path, in r²SCAN": "With its copies this jump leads only among a few sites, so it carries no matter by itself."}, "result": {"about": "K is the current's work over the whole jump, divided by the jump's length, the charge e and the current density. It's negative where the atom is pushed along the electrons' flow, towards the anode, and K over the metal's resistivity is the wind's part of this jump's effective charge Z*. The field's direct force isn't in it. An element's measured Z* combines all the jumps that carry it through the crystal, and a solute's also has the flow of vacancies around it.", "the wind's coefficient K, in µΩ·cm, for a current along the jump": {"r²SCAN": -128, "PBEsol": -126, "RPBE": -121, "LAK": -124}, "K with the Fermi level 0.05 eV lower and higher, in r²SCAN": [-127, -129], "direction": "As calculated, with the current along the jump, the wind pushes it along the electrons' flow in each method, and their range is 6% of their mean.", "K for other currents, over the jump's length in their direction, in r²SCAN": {"along b": -144, "along c": -123}, "the size of its mean force at 10 MA/cm², in r²SCAN, eV/µm": 0.13, "the highest energy over the start, with no current, eV": {"r²SCAN": 0.69, "PBEsol": 0.65, "RPBE": 0.57}, "rates": {"about": "The common logarithm of (kT/h) exp(−E/kT), per second, for this jump once the vacancy is there, with the highest energy as E. The prefactor is assumed, so it may be a power of ten or two off. In our tests, larger cells changed such barriers by up to 7%, or by up to about 2.5 powers of ten at 105 °C.", "105 °C": {"r²SCAN": 3.7, "PBEsol": 4.2, "RPBE": 5.3}, "400 °C": {"r²SCAN": 8.0, "PBEsol": 8.3, "RPBE": 8.9}}, "the highest energy over the end, for the jump back, eV": {"r²SCAN": 0.75, "PBEsol": 0.69, "RPBE": 0.61}}, "along the path, in r²SCAN": {"the atom's progress along the jump at each image, Å": [0.04, 0.32, 0.63, 0.97, 1.31, 1.64, 1.98, 2.29, 2.55], "energy at each image, eV": [0.0, 0.11, 0.35, 0.58, 0.69, 0.61, 0.35, 0.07, -0.06], "K in each stretch between images, µΩ·cm": [-57, -108, -161, -191, -195, -159, -93, -48], "its nearest atoms in r²SCAN, Å": {"at the start": ["1 Al at 2.54", "5 Cu at 2.55", "1 Al at 2.58", "2 Al at 2.59", "1 Cu at 2.60", "1 Cu at 2.64"], "at the top": ["1 Cu at 2.29", "2 Cu at 2.39", "1 Al at 2.44", "2 Al at 2.69", "2 Cu at 2.72"]}, "the whole defect's resistivity, µΩ·cm per at.%": {"by our script, with Ziman's formula, along the jump": {"at the start": 3.93, "at the middle image": 7.28}, "at the start, as a mean over directions": {"by that formula": 3.45, "by the program's own solver, in r²SCAN": 3.32}}}, "series": ["The electrons' wind on the host atoms in conductors for wiring"], "structures, in r²SCAN": {"crystal": {"primitive vectors, Å": [[-4.1871, 0.0, 0.0], [0.0, 0.0, -4.4774], [0.0, -5.1395, 0.0]], "atoms, Å": ["Al 0 0 -1.4999", "Al -2.0935 -2.5698 -2.9775", "Cu 0 -2.5698 -1.4883", "Cu -2.0935 0 -2.9892", "Cu 0 -3.8501 -3.7419", "Cu 0 -1.2894 -3.7419", "Cu -2.0935 -3.8592 -0.7356", "Cu -2.0935 -1.2803 -0.7356"], "supercell, in primitive vectors": [[-2, 2, 0], [-2, -2, 0], [2, 0, 2]]}, "the jump's two sites, Å": [[0.0, -2.5698, -1.4883], [0.0, -3.8501, 0.7356]], "the atom and its nearest at the start, from its first site": ["Cu 0 -0.012 0.044", "Al 0 -2.555 0.041", "Cu 0 1.284 2.235", "Cu 2.089 -1.293 0.753", "Cu 2.083 1.272 0.764", "Cu -2.089 -1.293 0.753", "Cu -2.083 1.272 0.764", "Al 0 2.566 -0.004", "Al 2.091 0.003 -1.479", "Al -2.091 0.003 -1.479", "Cu 0 -1.277 -2.231", "Cu 0 1.287 -2.251", "Al -2.044 -0.033 2.97", "Al 2.044 -0.033 2.97", "Cu 2.094 -2.568 -1.497", "Cu -2.094 -2.568 -1.497", "Cu 2.089 2.569 -1.496", "Cu -2.089 2.569 -1.496", "Cu -4.196 0.002 -0.005", "Cu 4.196 0.002 -0.005"], "the atom and its nearest at the top, from its first site": ["Cu 0 -0.485 1.259", "Cu 0 1.518 2.372", "Cu 2.169 -1.354 0.736", "Cu -2.169 -1.354 0.736", "Al 0 -2.562 -0.029", "Al -2.031 -0.026 2.956", "Al 2.031 -0.026 2.956", "Cu 2.043 1.241 0.784", "Cu -2.043 1.241 0.784", "Al 0 2.5 0.004", "Cu 0 0.037 4.49", "Cu 2.08 -2.576 2.963", "Cu -2.08 -2.576 2.963", "Al 2.047 -0.007 -1.439", "Al -2.047 -0.007 -1.439", "Cu 0 -3.847 2.214", "Cu 0 -1.282 -2.268", "Al 0 -2.533 4.433", "Cu 0 1.281 -2.269", "Cu 2.097 -3.869 0.751", "Cu -2.097 -3.869 0.751"]}, "run_times": ["r²SCAN relaxation of the perfect crystal (8 atoms): 49 s on 8 vCPUs (AMD EPYC).", "r²SCAN relaxations and nudged elastic band in the DFT code (127 atoms): 14,054 s on 16 vCPUs (Intel Xeon Platinum 8259CL).", "r²SCAN single points along a jump, with their models in local orbitals, in the DFT code (127 atoms): 2,667 s on 32 vCPUs (Intel Xeon).", "PBEsol stresses of the perfect crystal, for its volume, in the DFT code (8 atoms): 100 s on 8 vCPUs (AMD EPYC).", "PBEsol single points along a jump, with their models in local orbitals, in the DFT code (127 atoms): 1,721 s on 32 vCPUs (AMD EPYC).", "RPBE stresses of the perfect crystal, for its volume, in the DFT code (8 atoms): 96 s on 8 vCPUs (AMD EPYC).", "RPBE single points along a jump, with their models in local orbitals, in the DFT code (127 atoms): 1,550 s on 32 vCPUs (Intel Xeon).", "LAK stresses of the perfect crystal, for its volume, in the DFT code (8 atoms): 55 s on 8 vCPUs (AMD EPYC).", "LAK single points along a jump, with their models in local orbitals, in the DFT code (127 atoms): 1,945 s on 32 vCPUs (AMD EPYC).", "r²SCAN residual resistivity in the DFT code (127 atoms): 587 s on 16 vCPUs (Intel Xeon)."]}